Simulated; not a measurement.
{"formula": "Lu2TiO5", "space_group": "Cmcm", "property": "electronic permittivity and Born charges", "method": {"name": "HSE06 perturbation theory, with the ions held, on the structure from r²SCAN", "program": "dft", "known_error": "In our tests of HSE06 on 19 crystals without moments, the electronic permittivity was typically 2% from the measured one, and at worst 35% too low."}, "notes": ["The indices and the reflectance, at normal incidence, hold well below the gap and above the vibrations, and the polarisability is by Clausius and Mossotti's relation. A single permittivity is a mean over directions, and the single index and the reflectance follow from the mean electronic permittivity. The principal indices are listed lowest first, and the birefringence is their spread.", "Tensors have x along a and y in the plane of a and b, and a Born tensor is that of the atom at its site's listed position, with a row for each direction of the field. An element's sites are numbered in the structure's order.", "The remaining notes are on the crystal's structure and ground state.", "In a wide-gap oxide of Ti, V, Nb, Ta, Mo or W, the gap in r²SCAN is typically 0 to 15% below the measured edge of absorption, by our tests."], "caution": "Some of these results are doubtful; see the notes after them.", "structure": {"cell": {"a": 4.001, "b": 10.754, "c": 10.31}, "sites": [["Lu", "8f", 0, 0.1428, 0.0691], ["Ti", "4c", 0, 0.8278, 0.25], ["O", "4c", 0, 0.2734, 0.25], ["O", "8f", 0, 0.0501, 0.6226], ["O", "8f", 0, 0.292, 0.5904]], "relaxed_in": "r²SCAN", "starting_structure": "a calculated one from the Materials Project"}, "values": {"electronic_permittivity": 3.84, "refractive_index": 1.96, "principal_refractive_indices": [1.936, 1.944, 1.997], "birefringence": 0.061, "reflectance_below_the_gap": 0.105, "electronic_polarisability_Å3_per_formula_unit": 12.9, "electronic_permittivity_tensor": [[3.78, 0, 0], [0, 3.75, 0], [0, 0, 3.99]], "born_charges_e": [{"site": "Lu", "mean": 3.61, "tensor": [[3.42, 0, 0], [0, 3.76, 0.1], [0, -0.03, 3.66]]}, {"site": "Ti", "mean": 5.14, "tensor": [[4.97, 0, 0], [0, 4.47, 0], [0, 0, 5.99]]}, {"site": "O1", "mean": -2.49, "tensor": [[-3.99, 0, 0], [0, -1.51, 0], [0, 0, -1.97]]}, {"site": "O2", "mean": -2.49, "tensor": [[-0.95, 0, 0], [0, -3.26, -0.87], [0, -1.26, -3.25]]}, {"site": "O3", "mean": -2.45, "tensor": [[-2.96, 0, 0], [0, -1.97, 0.44], [0, 0.29, -2.42]]}]}, "ground_state": {"method": "r²SCAN", "program": "dft", "energy_above_hull_meV_per_atom": 64, "magnetic_order": "none"}, "notes_on_the_results": {"notes": ["The structure's stability wasn't tested in HSE06. In r²SCAN a vibration at Γ is imaginary, at 104i cm⁻¹.", "The remaining notes are on the crystal's structure and ground state.", "The crystal lies 64 meV per atom above another structure of this formula, one from the Materials Project in space group Pnma."]}, "run_times": {"this_property": ["HSE06 single point (16 atoms, 12 k-points): 17 s on 16 vCPUs (Intel Xeon).", "HSE06 DFPT permittivity and Born charges with their ground state (16 atoms, 12 k-points, further k-points of its own for the field's response): 73 s on 16 vCPUs (Intel Xeon).", "Together these used 24 vCPU-minutes."]}}